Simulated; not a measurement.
{"formula": "Nb5Au2", "space_group": "I4/mmm", "property": "relaxed structure and formation energy", "method": {"name": "r²SCAN", "program": "our DFT code", "known_error": "On alloys and other crystals with few anions or none in our tests, it missed measured formation enthalpies by 0.05 eV per atom and volumes by 1.5% on average. Its competing phases and elements may have used one too. Put on one zero, their energies agreed within 0.13 meV per atom in nine of ten, but about one magnetic run in fifty ended in another state."}, "notes": ["A learned potential took the relaxation's first steps, and DFT finished it. No distortion of lower symmetry was looked for, except any that an order of spins or orbitals brings, so the crystal may be unstable against one.", "The values with spin–orbit coupling rest on a further run, with no atom moved. All the others leave it out. In our tests on six compounds, our DFT code and VASP differed by 0.01 eV per atom on average in the coupling's effect on the formation energy.", "The hull is built from a list of measured and predicted phases of these elements, in the same method. Most of those were relaxed by a learned potential and then loosely by DFT, which in a few left the potential's cell as it was.", "In our tests the cohesive energies of 22 transition metals missed by 0.4 eV per atom on average, and a compound carries its elements' errors in proportion.", "The states at the Fermi level are averaged over about 0.1 eV.", "A label such as Nb1 counts that element's sites, in the structure's order.", "The formation energy is relative to bcc Nb and fcc Au.", "Our list of phases has no other structure of this formula, so none was compared."], "values": {"formation_energy_eV_per_atom": -0.117, "energy_above_hull_meV_per_atom": 32, "cohesive_energy_eV_per_atom": 5.69, "band_gap_eV": 0.0, "states_at_fermi_level_per_eV_per_atom": 0.92, "unenhanced_sommerfeld_coefficient_mJ_per_K2_per_mol_of_atoms": 2.16, "density_g_per_cm3": 11.4, "volume_Å3_per_atom": 17.86, "magnetic_order": "none", "formation_energy_with_spin_orbit_eV_per_atom": -0.131, "band_gap_with_spin_orbit_eV": 0.0, "states_at_fermi_level_with_spin_orbit_per_eV_per_atom": 0.93, "dimensions_of_bonding": 3, "is_polar": false, "nearest_neighbours_Å": {"Nb–Au": 2.84, "Nb–Nb": 2.84}, "neighbours": {"Nb1": "14 Nb (8 at 2.89, 2 at 3.17 and 4 at 3.37 Å)", "Nb2": "9 Nb (4 at 2.84, 1 at 3.17 and 4 at 3.37 Å) and 5 Au (4 at 2.84 and 1 at 3.11 Å)", "Nb3": "13 Nb (8 at 2.84 to 2.89 and 5 at 3.27 to 3.37 Å) and 1 Au at 3.06 Å", "Au": "6 Nb (4 at 2.84, 1 at 3.06 and 1 at 3.11 Å) and 4 Au at 2.86 Å"}, "lowest_mixture_of_other_formulas": [{"formula": "Nb13Au3", "space_group": "Pmmm", "share_of_atoms": 0.538, "formation_energy_eV_per_atom": -0.11, "structure_is_by_analogy": true}, {"formula": "Nb3Au2", "space_group": "I4/mmm", "share_of_atoms": 0.462, "formation_energy_eV_per_atom": -0.193, "structure_is_from": "the Materials Project"}], "energy_above_that_mixture_meV_per_atom": 32}, "structure": {"cell": {"a": 3.375, "c": 21.953}, "sites": [["Nb", "2a", 0, 0, 0], ["Nb", "4e", 0, 0, 0.1443], ["Nb", "4e", 0, 0, 0.4254], ["Au", "4e", 0, 0, 0.2859]], "relaxed_in": "r²SCAN", "before_relaxation": {"source": "a calculated one from the Alexandria database", "space_group": "I4/mmm", "cell": {"a": 3.387, "c": 22.171}, "sites": [["Nb", "2a", 0, 0, 0], ["Nb", "4e", 0, 0, 0.1435], ["Nb", "4e", 0, 0, 0.4258], ["Au", "4e", 0, 0, 0.2863]]}}, "notes_on_the_results": {"notes": ["The relaxed crystal is itself among the listed phases, one from Alexandria.", "No lower state came from starting with parallel or opposed spins."]}, "run_times": {"relaxation_and_ground_state": ["The learned potential PET-MAD, first guess at the structure, which DFT may not use (7 atoms): 10 s on 4 vCPUs (AMD EPYC).", "Our DFT code, r²SCAN single point, 17 runs: from 6 s (7 atoms, 100 k-points, spin-polarised) to 34 s (14 atoms, 128 k-points, spin-polarised, light settings) on 4 vCPUs (AMD EPYC), summing to 3.3 min.", "Our DFT code, r²SCAN relaxation (7 atoms, 288 k-points, 6 steps): 7 s on 4 vCPUs (AMD EPYC).", "Our DFT code, r²SCAN single point with band energies (7 atoms, 400 k-points, bands at 157 k-points): 16 s on 4 vCPUs (AMD EPYC).", "Our DFT code, r²SCAN single point with density of states (7 atoms, 144 k-points, 1,152-point k-mesh for the density of states): 9 s on 4 vCPUs (AMD EPYC).", "Our DFT code, r²SCAN+SOC single point with density of states (7 atoms, 144 k-points, 1,152-point k-mesh for the density of states): 13 s on 16 vCPUs (AMD EPYC).", "Together these used 19 vCPU-minutes."]}}